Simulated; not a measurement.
{"formula": "Rb2SnBr6", "space_group": "Fm-3m", "property": "the gap in a hybrid that is tuned to an exact condition in this crystal", "method": {"name": "an optimally tuned hybrid, starting from the crystal as relaxed in r²SCAN+rVV10", "program": "Our DFT code; Quantum ESPRESSO 7.5 and the patched development version 8.0dev_s227 for the tuning; Wannier90 4.0.3", "run_in": "an optimally tuned hybrid with spin–orbit coupling", "in_general": "It is a PBE-based variant of Wing et al.'s hybrid (arXiv:2012.03278). Exact exchange has a share 1/ε∞ at long range. At short range it is tuned until removing an electron from a valence Wannier function costs its level's depth. Elements beyond Ni bring spin–orbit coupling. On 16 simple solids' measured cells, ours missed measured gaps by 0.13 eV on average, 0.4 at worst, allowing for omitted zero-point motion. Quantum ESPRESSO gives the energies, Wannier90 the function, pydefect the images' term and our DFT code the bands. Our own scripts find the share and the function's level and spread, and take spin–orbit coupling and off-mesh edges from a simpler hybrid.", "caveats": ["With r²SCAN's permittivity in place of a hybrid's, this version's gaps lay 0.1 eV under the published method's on average in 16 solids, and 0.3 eV under at most."]}, "notes": ["The crystal as relaxed in r²SCAN+rVV10 was calculated, with no atom moved, in a hybrid based on PBE whose share of exact exchange changes smoothly with the distance between electrons, from one value to another, and is half-way at 1.3 Å. That distance, set by a range parameter of 0.2 per bohr, is held fixed. Quantum ESPRESSO and Wannier90 tuned the share, and our DFT code gave the bands."], "structure": {"cell": {"a": 10.588}, "sites": [["Rb", "8c", 0.25, 0.25, 0.25], ["Sn", "4a", 0, 0, 0], ["Br", "24e", 0.2468, 0, 0]], "relaxed_in": "r²SCAN+rVV10", "starting_structure": "a calculated one from the Materials Project"}, "values": {"band_gap_by_the_optimally_tuned_hybrid_in_eV": 3.51, "excess_of_the_least_direct_gap_over_the_band_gap_by_the_optimally_tuned_hybrid_in_eV": 0, "tuned_share_of_exact_exchange_at_short_range_in_%": 41.3, "spread_of_the_Wannier_function_that_it's_tuned_on_in_Å²": 2.64}, "notes_on_the_results": {"notes": ["At long range the share is 29.8%, the inverse of the electronic permittivity, which by perturbation theory in r²SCAN is 3.36.", "The share at short range was tuned on a Wannier function of the topmost isolated valence bands (14 per formula unit). Of the functions nearest to Br, which make up 83% of the levels near the valence top, it had the highest mean level in a first trial. Its centre is at Br, and its spread is 2.64 Å².", "In exact theory, taking an electron out of the highest filled level costs just that level's depth. A solid's bands are too spread out to show whether a hybrid obeys this, so it is asked of the function. In a cell of 36 atoms, with 0.58 eV added for the hole's periodic images, taking the electron out cost 0.21 eV more than the depth at a share of 32%, and 0.04 eV less than the depth at a share of 43%. A straight line through those gives the tuned share, 41.3%. An error of a tenth in the images' term would move that by 2.6 points.", "Band gap in the tuned hybrid, with spin–orbit coupling: 3.51 eV, direct, at Γ. Without the coupling the band gap is 3.63 eV."]}, "run_times": {"this_calculation": ["Our DFT code, r²SCAN DFPT permittivity and Born charges with their ground state (9 atoms, 4×4×4 k-mesh, further k-points of its own for the field's response): 22 s on 4 vCPUs (AMD EPYC).", "pydefect, image-charge correction: 2 s on 4 vCPUs (AMD EPYC).", "Our DFT code, PBE-based global hybrid single point with band energies (9 atoms, 3×3×3 k-mesh, bands at 3 k-points): 43 s on 16 vCPUs (Intel Xeon).", "Our DFT code, range-separated hybrid single point (9 atoms, 3×3×3 k-mesh): 23 s on 16 vCPUs (Intel Xeon).", "Our DFT code, r²SCAN+SOC single point with band energies (9 atoms, 3×3×3 k-mesh, with a search for the band edges over many further k-points): 5 s on 16 vCPUs (AMD EPYC).", "Our DFT code, PBE-based global hybrid+SOC single point (9 atoms, 3×3×3 k-mesh): 56 s on 16 vCPUs (AMD EPYC)."]}}